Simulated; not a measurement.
{"formula": "Sc3Ga4", "space_group": "Immm", "property": "electric field gradients and quadrupole couplings", "method": {"name": "r²SCAN", "program": "dft", "known_error": "In our tests on 74 crystals, none a known magnet or with a U, 83 quadrupole couplings lay typically 10% from the measured ones, but small ones can be far off, and in four salts with nearly degenerate d orbitals Fe's Mössbauer splittings were mostly 1.6 to 3 times too large."}, "notes": ["The gradients are for atoms at rest. Vzz is the tensor's principal value of largest size. A coupling is the size of eQVzz/h, for the isotope's tabulated quadrupole moment Q (Stone, IAEA, INDC(NDS)-0833, 2021). A site's number counts its element's sites in the structure's order.", "The gradients are those of the magnetic state, whose order, uneven filling of the orbitals or slight distortion can give a site a gradient or an asymmetry that the structure's symmetry forbids. Where it makes a site's atoms differ, the largest is given. An NQR line leaves out the hyperfine field of that order, which would split it.", "The remaining notes are on the crystal's structure and ground state.", "r²SCAN can give a metal moments that are too large, or that the real one lacks, and can choose the wrong order."], "caution": "Some of these results are doubtful; see the notes after them.", "structure": {"cell": {"a": 3.479, "b": 4.139, "c": 18.136}, "sites": [["Sc", "2a", 0, 0, 0], ["Sc", "4j", 0.5, 0, 0.3056], ["Ga", "4i", 0, 0, 0.4328], ["Ga", "4j", 0.5, 0, 0.1461]], "relaxed_in": "r²SCAN", "starting_structure": "a calculated one from the Alexandria database"}, "values": {"sites": {"Sc1": {"Vzz_1e21_V_per_m2": -1.29, "asymmetry": 0.65, "isotope": "45Sc", "quadrupole_coupling_size_MHz": 6.86, "highest_NQR_line_MHz": 1.4}, "Sc2": {"Vzz_1e21_V_per_m2": -0.85, "asymmetry": 0.86, "isotope": "45Sc", "quadrupole_coupling_size_MHz": 4.54, "highest_NQR_line_MHz": 0.895}, "Ga1": {"Vzz_1e21_V_per_m2": 3.98, "asymmetry": 0.24, "Vzz_axis": "along a", "isotope": "69Ga", "quadrupole_coupling_size_MHz": 16.5, "highest_NQR_line_MHz": 8.31}, "Ga2": {"Vzz_1e21_V_per_m2": 4.9, "asymmetry": 0.11, "Vzz_axis": "along a", "isotope": "69Ga", "quadrupole_coupling_size_MHz": 20.3, "highest_NQR_line_MHz": 10.2}}}, "ground_state": {"method": "r²SCAN", "program": "dft", "energy_above_hull_meV_per_atom": 28, "magnetic_order": "antiferromagnetic", "kind_of_order_is_decided_in_this_method": false}, "notes_on_the_results": {"notes": ["By Löwdin's projections, Ga1's p orbital along the axis of Vzz holds 0.82 electrons, and the two across it 0.82 each on average; Ga2's p orbital along the axis of Vzz holds 0.81 electrons, and the two across it 0.87 each on average. These counts move charge from anions to cations, so they compare only between sites with like neighbours, and to about 0.03 electron. In our tests an imbalance of under 0.2 electron followed the gradient poorly.", "At Sc1 and Sc2, a coarser mesh of k-points may change the gradient by up to a quarter, or by 0.04 × 10²¹ V/m² where it is small.", "Where the asymmetry is near 1, Vzz's sign and axis say little.", "The remaining notes are on the crystal's structure and ground state.", "The magnetic order is undecided, since the lowest states are too close to rank with confidence."]}, "run_times": {"this_property": ["r²SCAN single point with electric field gradients, 2 runs (14 atoms, spin-polarised): 56 s (320 k-points) and 1.8 min (702 k-points) on 16 vCPUs (AMD EPYC).", "r²SCAN single point (14 atoms, 360 k-points, spin-polarised): 77 s on 16 vCPUs (AMD EPYC).", "Together these used 63 vCPU-minutes."]}}